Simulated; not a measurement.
{"formula": "Ba2YSe3", "space_group": "C2/m", "property": "relaxed structure and formation energy", "method": {"name": "r²SCAN+rVV10", "program": "dft"}, "notes": ["The hull is built from a list of measured and predicted phases of these elements, in the same method. Most of those were relaxed by a learned potential and then loosely by DFT, which in a few left the potential's cell as it was.", "In our tests the cohesive energies of 22 transition metals missed by 0.4 eV per atom on average, and a compound carries its elements' errors in proportion.", "The states at the Fermi level are averaged over about 0.1 eV.", "A label such as Ba1 counts that element's sites, in the structure's order.", "The formation energy is relative to bcc Ba, hcp Y (ferromagnetic in r²SCAN+rVV10, unlike the real metal; the moments lower that metal by about 40 meV per Y atom) and trigonal Se.", "Our list of phases has no other structure of this formula, so none was compared."], "values": {"formation_energy_eV_per_atom": -2.243, "energy_above_hull_meV_per_atom": 34, "cohesive_energy_eV_per_atom": 5.06, "band_gap_eV": 0.0, "states_at_fermi_level_per_eV_per_atom": 0.32, "unenhanced_sommerfeld_coefficient_mJ_per_K2_per_mol_of_atoms": 0.75, "density_g_per_cm3": 5.39, "volume_Å3_per_atom": 30.85, "magnetic_order": "none", "dimensions_of_bonding": 3, "is_polar": false, "nearest_neighbours_Å": {"Y–Se": 2.94, "Ba–Se": 3.15}, "neighbours": {"Ba1": "6 Se (2 at 3.15 and 4 at 3.32 Å) [BaSe₆ octahedron, angles 82 to 98°]", "Ba2": "6 Se (2 at 3.16 and 4 at 3.18 Å) [BaSe₆ octahedron, angles 84 to 96°]", "Ba3": "6 Se (2 at 3.17, 2 at 3.30 and 2 at 3.34 Å) [BaSe₆ octahedron, angles 82 to 100°]", "Y": "6 Se (2 at 2.94, 2 at 2.95 and 2 at 2.96 Å) [YSe₆ octahedron, angles 82 to 93°]", "Se1": "2 Y at 2.94 Å and 4 Ba (1 at 3.15, 1 at 3.16 and 2 at 3.30 Å)", "Se2": "2 Y at 2.95 and 2.96 Å and 4 Ba at 3.17 to 3.34 Å"}, "lowest_mixture_of_other_formulas": [{"formula": "BaSe", "space_group": "Fm-3m", "share_of_atoms": 0.667, "formation_energy_eV_per_atom": -2.395, "structure_is_from": "the Materials Project"}, {"formula": "YSe", "space_group": "Fm-3m", "share_of_atoms": 0.333, "formation_energy_eV_per_atom": -2.041, "structure_is_from": "the Materials Project"}], "energy_above_that_mixture_meV_per_atom": 34}, "structure": {"cell": {"a": 7.63, "b": 13.204, "c": 7.781, "beta": 109.17}, "sites": [["Ba", "2a", 0, 0, 0], ["Ba", "2d", 0, 0.5, 0.5], ["Ba", "4g", 0, 0.3402, 0], ["Y", "4h", 0, 0.1678, 0.5], ["Se", "4i", 0.2155, 0, 0.7176], ["Se", "8j", 0.2463, 0.1786, 0.2759]], "relaxed_in": "r²SCAN+rVV10", "before_relaxation": {"source": "a guess, made by putting other elements into a known structure and scaling its cell", "space_group": "C2/m", "cell": {"a": 7.768, "b": 13.443, "c": 7.794, "beta": 109.4}, "sites": [["Ba", "2a", 0, 0, 0], ["Ba", "2d", 0, 0.5, 0.5], ["Ba", "4g", 0, 0.3363, 0], ["Y", "4h", 0, 0.1672, 0.5], ["Se", "4i", 0.2343, 0, 0.7353], ["Se", "8j", 0.2484, 0.172, 0.2619]]}}, "notes_on_the_results": {"notes": ["DFT reaches this structure both by itself and after a learned potential has taken the relaxation's first steps. No distortion of lower symmetry was looked for, except any that an order of spins or orbitals brings, so the crystal may be unstable against one.", "Through their 6 Se, Ba1 and Ba3 each share edges with 8 Ba and 4 Y, and corners with 2 Ba (Ba–Se–Ba 169 to 171°) and 4 Y. Through its 6 Se, Ba2 shares edges with 6 Ba and 6 Y, and corners with 6 Ba (Ba–Se–Ba 169 to 171°). Through its 6 Se, Y shares edges with 9 Ba and 3 Y, and corners with 6 Ba.", "No lower state came from starting with parallel or opposed spins."], "on_the_method": {"known_error": "On compounds with a large volume per atom in our tests, it missed measured formation enthalpies by 0.06 eV per atom and volumes by 1.7% on average. Its competing phases and elements may have used any of our builds. Put on one zero, their energies agreed within 0.13 meV per atom in nine of ten, but about one magnetic run in fifty ended in another state."}}, "run_times": {"relaxation_and_ground_state": ["The learned potential PET-MAD, first guess at the structure, which DFT may not use (12 atoms): 15 s on 4 vCPUs (AMD EPYC).", "r²SCAN+rVV10 single point, 2 runs (12 atoms, 3×3×3 k-mesh, spin-polarised): 17 to 18 s each on 4 vCPUs (AMD EPYC).", "r²SCAN+rVV10 single point, 12 runs: from 7 s (12 atoms, 100 k-points, light settings) to 21 s (24 atoms, 50 k-points, spin-polarised, light settings) on 16 vCPUs (AMD EPYC), summing to 2.7 min.", "r²SCAN+rVV10 relaxation, 2 runs (12 atoms, 4 steps): 8 s (36 k-points) and 17 s (108 k-points) on 16 vCPUs (AMD EPYC).", "r²SCAN+rVV10 single point with band energies (12 atoms, 5×5×5 k-mesh, bands at 185 k-points): 24 s on 16 vCPUs (AMD EPYC).", "Together these used 59 vCPU-minutes."]}}